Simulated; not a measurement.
{"material": "ZrO2 with Sc on 12.5% of the cation sites and W on 6.25% of the cation sites, stress-free", "wanted": "its permittivity, stiffness and piezoelectric constants", "series": ["Fluorite oxides with 4 Sc on cation sites and 2 W on cation sites, in a cell of 32 formula units, stress-free: the host changes", "ZrO2 with 4 X on cation sites and 2 W on cation sites, in a cell of 32 formula units, stress-free: the element X changes", "ZrO2 with 2n Sc on cation sites and n W on cation sites, in a cell of 32 formula units, stress-free: the number n changes"], "method": "Plane-wave PAW DFT in our DFT code, at 0 K, in a neutral periodic cell of 32 formula units, Zr26Sc4W2O64, with a smooth cutoff centred at 570 eV (510 in HSE06). Structures were searched with the learned potential PET-MAD, and relaxed on the forces of r²SCAN+rVV10. The cations are in one fixed quasi-random arrangement. The search for the tetragonal phase leans against forms in which Hf and Zr lose their eighth bond, so such a form can lie lower. The cell's edges are relaxed and its angles held, but for the monoclinic one. Values in r²SCAN, PBEsol, LDA and HSE06 are each relaxed again in that functional, on its own lattice. Gaps are between the last filled and the first empty level on four k-points that include Γ, after a search for lower electronic states. Optical permittivities and Born charges are by perturbation theory, on k-points that our DFT code refines. The ions' harmonic response, the stiffness and the Berry phases are by finite differences on the k-point (¼, ¼, ¼), and in HSE06 on those four points.", "definitions": "Permittivities are relative and at fixed strain, stiffnesses are at fixed field, and piezoelectric constants are the proper ones. All are those of one domain, with no part from moving walls, hopping defects or a change of phase. Axes 1, 2 and 3 are x, y and z, which lie along or near each cell's a, b and c. In the polar phase a is the long axis, and c points along the polarisation as counted from the fluorite structure. The tetragonal phase has a cell like the fluorite's, and its fourfold axis is that of its largest shift, which is usually a. d33f is along c, with the plane across it clamped. A mean is a third of the trace. The effective polar frequency is that at which one vibration with all the Born charges' strength would give the ions' part of the permittivity. The shifts are means along axis 3, for a field or a strain along it, and linearity is tested only there. Coordinations are Hoppe's effective ones.", "known_errors": ["Mean errors of r²SCAN+rVV10 against measurements at room temperature, with marks that were set beforehand: monoclinic and polar fluorites' static permittivity, 17% on 4 values (mark 25%); bulk yttria-stabilised zirconia's static permittivity, 21% on 4 values (mark 20%) and 44% on 1 change with doping, which misses; doped tetragonal and cubic films' static permittivity, 41% on 6 values (mark 25%), which misses; yttria-stabilised zirconia's optical permittivity, 9% on 1 value (mark 10%).", "For HfO2 and its alloys alone, the sizes were off by these amounts: static permittivity −31 to +145% (8 values).", "For ZrO2 and its alloys alone, the sizes were off by these amounts: static permittivity −11 to +27% (6 values); optical permittivity +9% (1 value).", "Laboratories differ by up to about half on these permittivities. Stiffnesses, piezoelectric constants, strained films and uncompensated vacancies weren't checked against measurements.", "Against denser k-meshes, in one or two doped cells, the semilocal permittivities, stiffnesses and e33 moved by 0.2% at most, and the shears' e by under 2%, but the one k-point splits tetragonal HfO2's two equal principal values by up to 6%.", "In 16 polar cells VASP, along our DFT code's patterns of shifts, differed on average by 2.9% in the ions' part of ε33, 3.7% in e33 and 0.6% in C33.", "In 3 doped hafnias, the standard deviation between two or three quasi-random arrangements was 0 to 2% in the monoclinic phase's mean static permittivity, 1 to 5% in the polar one's, 18 to 39% in the tetragonal one's and 7 to 43% in e33.", "In 5 doped zirconias, the standard deviation between two or three quasi-random arrangements was 0 to 1% in the monoclinic phase's mean static permittivity, 1 to 10% in the polar one's, 2 to 7% in the tetragonal one's and 3 to 32% in e33."], "doubts": ["Some of these results are doubtful; see the notes after them."], "phases": {"polar orthorhombic (Pca2₁)": {"mean_static_permittivity": {"r²SCAN+rVV10": 26.1, "r²SCAN": 27.2, "PBEsol": 27.5, "LDA": 25.6, "HSE06": 26.4}, "static_permittivity_11_22_33": {"r²SCAN+rVV10": [21.5, 28.3, 28.5], "r²SCAN": [21.9, 29.9, 29.9], "PBEsol": [22.9, 30.3, 29.4], "LDA": [21.8, 28.0, 27.1], "HSE06": [21.0, 29.1, 29.1]}, "mean_optical_permittivity": {"r²SCAN+rVV10": 5.13, "r²SCAN": 5.09, "PBEsol": 5.61, "LDA": 5.62, "HSE06": 4.7}, "e33_C_per_m2": {"r²SCAN+rVV10": -1.9, "r²SCAN": -1.86, "PBEsol": -1.78, "LDA": -1.92, "HSE06": -1.84}, "e31_C_per_m2": {"r²SCAN+rVV10": -2.38, "r²SCAN": -2.81, "PBEsol": -2.24, "LDA": -1.74, "HSE06": -2.99}, "e32_C_per_m2": {"r²SCAN+rVV10": -2.14, "r²SCAN": -2.19, "PBEsol": -2.03, "LDA": -1.9, "HSE06": -2.12}, "e15_C_per_m2": {"r²SCAN+rVV10": -0.41, "r²SCAN": -0.5, "PBEsol": -0.4, "LDA": -0.29, "HSE06": -0.55}, "e24_C_per_m2": {"r²SCAN+rVV10": 0.64, "r²SCAN": 0.58, "PBEsol": 0.69, "LDA": 0.73, "HSE06": 0.43}, "d33_pm_per_V": {"r²SCAN+rVV10": -2.9, "r²SCAN": -2.6, "PBEsol": -2.7, "LDA": -3.5, "HSE06": -2.5}, "d31_pm_per_V": {"r²SCAN+rVV10": -5.4, "r²SCAN": -8.1, "PBEsol": -5.2, "LDA": -2.6, "HSE06": -9.6}, "d32_pm_per_V": {"r²SCAN+rVV10": -3.3, "r²SCAN": -3.1, "PBEsol": -3.2, "LDA": -3.0, "HSE06": -2.6}, "d15_pm_per_V": {"r²SCAN+rVV10": -5.3, "r²SCAN": -7.5, "PBEsol": -5.5, "LDA": -3.4, "HSE06": -8.9}, "d24_pm_per_V": {"r²SCAN+rVV10": 7.7, "r²SCAN": 7.1, "PBEsol": 8.9, "LDA": 8.8, "HSE06": 5.1}, "d33f_pm_per_V": {"r²SCAN+rVV10": -5.29, "r²SCAN": -5.18, "PBEsol": -5.12, "LDA": -5.34, "HSE06": -5.01}, "C11_C22_C33_GPa": {"r²SCAN+rVV10": [322, 358, 360], "r²SCAN": [287, 353, 360], "PBEsol": [315, 347, 349], "LDA": [363, 370, 361], "HSE06": [272, 364, 370]}, "C23_C13_C12_GPa": {"r²SCAN+rVV10": [114, 88, 117], "r²SCAN": [111, 74, 101], "PBEsol": [114, 91, 118], "LDA": [123, 111, 143], "HSE06": [113, 66, 96]}, "C44_C55_C66_GPa": {"r²SCAN+rVV10": [83, 77, 113], "r²SCAN": [80, 67, 105], "PBEsol": [78, 73, 108], "LDA": [83, 85, 120], "HSE06": [82, 63, 104]}, "Hill_bulk_and_shear_moduli_GPa": {"r²SCAN+rVV10": [186, 101], "r²SCAN": [173, 95], "PBEsol": [184, 96], "LDA": [205, 104], "HSE06": [170, 95]}, "gap_eV": {"r²SCAN+rVV10": 2.75, "r²SCAN": 2.8, "PBEsol": 2.38, "LDA": 2.33, "HSE06": 3.95}, "lattice_constants_A": {"r²SCAN+rVV10": [5.265, 5.04, 5.068], "r²SCAN": [5.286, 5.053, 5.083], "PBEsol": [5.25, 5.03, 5.057], "LDA": [5.201, 4.993, 5.015], "HSE06": [5.274, 5.039, 5.071]}, "what_explains_them_in_r²SCAN+rVV10": {"volume_per_cation_site_A3": 33.62, "density_g_per_cm3": 6.086, "by_element": {"Sc": {"coordination": 6.5, "bond_A": 2.154, "bader_charge_e": 2.14, "mean_born_charge_e": 4.09, "shift_against_O_pm_per_MV_per_cm": 1.01, "shift_against_O_pm_per_percent_of_strain": -1.45}, "Zr": {"coordination": 6.6, "bond_A": 2.139, "bader_charge_e": 2.69, "mean_born_charge_e": 5.39, "shift_against_O_pm_per_MV_per_cm": 0.95, "shift_against_O_pm_per_percent_of_strain": -1.25}, "W": {"coordination": 5.7, "bond_A": 1.938, "bader_charge_e": 3.12, "mean_born_charge_e": 6.71, "shift_against_O_pm_per_MV_per_cm": 0.86, "shift_against_O_pm_per_percent_of_strain": -1.46}, "O": {"coordination": 3.3, "bond_A": 2.118, "bader_charge_e": -1.32, "mean_born_charge_e": -2.65}}, "largest_shear_stress_that_the_held_shape_leaves_GPa": 0.3, "anions'_mean_polar_shift_A": 0.271, "effective_polar_frequency_per_cm": 300, "ions'_part_of_the_permittivity_33": {"linear": 23.4, "between fields of ±1 MV/cm": 23.5}, "with_the_ions_clamped": {"e33_C_per_m2": 0.64, "C33_GPa": 429}, "ions'_part_of_e33_C_per_m2": {"linear": -2.54, "between strains of ±0.5%": -2.55}}}, "tetragonal (P4₂/nmc)": {"mean_static_permittivity": {"r²SCAN+rVV10": 41.9, "r²SCAN": 49.6, "PBEsol": 44.7, "LDA": 36.3, "HSE06": 46.3}, "static_permittivity's_principal_values": {"r²SCAN+rVV10": [22.2, 45.1, 58.4], "r²SCAN": [22.1, 52.0, 74.6], "PBEsol": [24.5, 49.1, 60.5], "LDA": [24.5, 37.5, 47.0], "HSE06": [22.4, 50.3, 66.2]}, "mean_optical_permittivity": {"r²SCAN+rVV10": 5.11, "r²SCAN": 5.08, "PBEsol": 5.6, "LDA": 5.62, "HSE06": 4.72}, "Hill_bulk_and_shear_moduli_GPa": {"r²SCAN+rVV10": [186, 68]}, "gap_eV": {"r²SCAN+rVV10": 3.35, "r²SCAN": 3.37, "PBEsol": 2.98, "LDA": 2.93, "HSE06": 4.55}, "lattice_constants_A": {"r²SCAN+rVV10": [5.201, 5.088, 5.068], "r²SCAN": [5.231, 5.097, 5.078], "PBEsol": [5.181, 5.078, 5.057], "LDA": [5.11, 5.041, 5.02], "HSE06": [5.212, 5.083, 5.063]}, "share_of_Hf_and_Zr_with_eight_bonds_of_those_that_vacancies_allow": {"r²SCAN+rVV10": 0.88, "r²SCAN": 0.77, "PBEsol": 0.73, "LDA": 0.81, "HSE06": 0.69}, "what_explains_them_in_r²SCAN+rVV10": {"volume_per_cation_site_A3": 33.52, "density_g_per_cm3": 6.104, "by_element": {"Sc": {"coordination": 6.3, "bond_A": 2.157, "bader_charge_e": 2.14, "mean_born_charge_e": 4.05, "shift_against_O_pm_per_MV_per_cm": 2.37}, "Zr": {"coordination": 6.6, "bond_A": 2.15, "bader_charge_e": 2.7, "mean_born_charge_e": 5.46, "shift_against_O_pm_per_MV_per_cm": 1.94}, "W": {"coordination": 5.0, "bond_A": 1.875, "bader_charge_e": 3.14, "mean_born_charge_e": 6.8, "shift_against_O_pm_per_MV_per_cm": 1.39}, "O": {"coordination": 3.2, "bond_A": 2.115, "bader_charge_e": -1.33, "mean_born_charge_e": -2.68}}, "largest_shear_stress_that_the_held_shape_leaves_GPa": 0.6, "anions'_mean_tetragonal_shift_along_a_b_c_A": [0.27, 0.07, 0.0], "effective_polar_frequency_per_cm": 228, "ions'_part_of_the_permittivity_33": {"linear": 48.2, "between fields of ±1 MV/cm": 48.8}}}, "monoclinic (P2₁/c)": {"mean_static_permittivity": {"r²SCAN+rVV10": 20.7, "r²SCAN": 21.1, "PBEsol": 21.6, "LDA": 20.3, "HSE06": 20.3}, "static_permittivity's_principal_values": {"r²SCAN+rVV10": [16.6, 21.6, 23.7], "r²SCAN": [16.9, 22.0, 24.3], "PBEsol": [17.4, 22.5, 24.9], "LDA": [16.5, 21.1, 23.4], "HSE06": [16.5, 21.0, 23.4]}, "mean_optical_permittivity": {"r²SCAN+rVV10": 4.99, "r²SCAN": 4.95, "PBEsol": 5.43, "LDA": 5.44, "HSE06": 4.57}, "Hill_bulk_and_shear_moduli_GPa": {"r²SCAN+rVV10": [161, 91]}, "gap_eV": {"r²SCAN+rVV10": 2.84, "r²SCAN": 2.8, "PBEsol": 2.43, "LDA": 2.45, "HSE06": 3.91}, "lattice_constants_A": {"r²SCAN+rVV10": [5.26, 5.102, 5.21], "r²SCAN": [5.307, 5.129, 5.203], "PBEsol": [5.269, 5.104, 5.19], "LDA": [5.21, 5.059, 5.159], "HSE06": [5.307, 5.128, 5.174]}, "what_explains_them_in_r²SCAN+rVV10": {"angles_deg": [90.0, 90.0, 99.1], "volume_per_cation_site_A3": 34.52, "density_g_per_cm3": 5.928, "by_element": {"Sc": {"coordination": 6.6, "bond_A": 2.151, "bader_charge_e": 2.13, "mean_born_charge_e": 4.03, "shift_against_O_pm_per_MV_per_cm": 0.63}, "Zr": {"coordination": 6.7, "bond_A": 2.137, "bader_charge_e": 2.68, "mean_born_charge_e": 5.33, "shift_against_O_pm_per_MV_per_cm": 0.58}, "W": {"coordination": 6.2, "bond_A": 1.967, "bader_charge_e": 3.13, "mean_born_charge_e": 6.76, "shift_against_O_pm_per_MV_per_cm": 0.56}, "O": {"coordination": 3.3, "bond_A": 2.123, "bader_charge_e": -1.32, "mean_born_charge_e": -2.63}}, "largest_shear_stress_that_the_held_shape_leaves_GPa": 0.5, "effective_polar_frequency_per_cm": 344, "ions'_part_of_the_permittivity_33": {"linear": 16.5, "between fields of ±1 MV/cm": 16.5}}}}, "changes": {"from": "ZrO2, stress-free", "the polar phase's mean static permittivity": {"r²SCAN+rVV10": 1.1, "r²SCAN": 1.4, "PBEsol": 1.1, "LDA": 1.1, "HSE06": 1.6, "methods_agree_on_the_sign": "yes"}, "the polar phase's e33, in C/m²": {"r²SCAN+rVV10": -0.24, "r²SCAN": -0.38, "PBEsol": -0.22, "LDA": -0.14, "HSE06": -0.43, "methods_agree_on_the_sign": "yes"}, "the polar phase's d33 with its plane clamped, in pm/V": {"r²SCAN+rVV10": -0.86, "r²SCAN": -1.28, "PBEsol": -0.83, "LDA": -0.58, "HSE06": -1.45, "methods_agree_on_the_sign": "yes"}, "the tetragonal phase's mean static permittivity": {"r²SCAN+rVV10": -6.8, "r²SCAN": -7.2, "PBEsol": -6.8, "LDA": -3.9, "HSE06": -6.0, "methods_agree_on_the_sign": "yes"}, "the monoclinic phase's mean static permittivity": {"r²SCAN+rVV10": 0.9, "r²SCAN": 1.0, "PBEsol": 1.0, "LDA": 0.8, "HSE06": 1.1, "methods_agree_on_the_sign": "yes"}}, "r²SCAN+rVV10_structure_of_the_polar_phase": {"cell_A": [[10.53, 0.0, 0.0], [0.0, 10.08, 0.0], [0.0, 0.0, 10.136]], "fractional_positions": {"Sc": "0.9851 0.9920 0.0013; 0.4775 0.4905 0.4942; 0.5159 0.2615 0.2540; 0.2638 0.4903 0.7417", "Zr": "0.9870 0.9907 0.4999; 0.0199 0.7586 0.7518; 0.0129 0.7597 0.2488; 0.9851 0.4901 0.0015; 0.9876 0.4888 0.5003; 0.0182 0.2563 0.7489; 0.0175 0.2544 0.2473; 0.7717 0.9947 0.7500; 0.7654 0.9934 0.2500; 0.7390 0.7579 0.0062; 0.7370 0.7594 0.5002; 0.7624 0.4885 0.2550; 0.7305 0.2533 0.0064; 0.7337 0.2599 0.4980; 0.4821 0.9939 0.9999; 0.4867 0.0020 0.4919; 0.5140 0.7579 0.2494; 0.4840 0.4880 0.0098; 0.5125 0.2630 0.7538; 0.2631 0.9935 0.7518; 0.2643 0.9911 0.2489; 0.2323 0.7580 0.9981; 0.2329 0.7511 0.4953; 0.2671 0.4886 0.2520; 0.2343 0.2615 0.0004; 0.2390 0.2602 0.5018", "W": "0.7661 0.4889 0.7523; 0.5118 0.7618 0.7393", "O": "0.8623 0.8514 0.8725; 0.8869 0.8552 0.6241; 0.8645 0.8568 0.3763; 0.8802 0.8527 0.1260; 0.9261 0.5810 0.8095; 0.8072 0.5850 0.5846; 0.9282 0.5924 0.3268; 0.8165 0.5896 0.0714; 0.8515 0.3638 0.8687; 0.8831 0.3610 0.6297; 0.8680 0.3541 0.3759; 0.8832 0.3553 0.1228; 0.9327 0.0934 0.8216; 0.8179 0.0908 0.5729; 0.9334 0.0897 0.3227; 0.8183 0.0922 0.0751; 0.6044 0.8680 0.8652; 0.6362 0.8915 0.6276; 0.6163 0.8910 0.3757; 0.6339 0.8974 0.1195; 0.6909 0.6422 0.8101; 0.5615 0.6663 0.5874; 0.6813 0.6582 0.3272; 0.5708 0.6583 0.0714; 0.6205 0.4049 0.8734; 0.6476 0.3987 0.6384; 0.6200 0.3964 0.3828; 0.6314 0.3942 0.1276; 0.6792 0.1540 0.8270; 0.5673 0.1651 0.5742; 0.6815 0.1567 0.3262; 0.5649 0.1609 0.0681; 0.3663 0.8540 0.8691; 0.3953 0.8524 0.6313; 0.3648 0.8558 0.3776; 0.3849 0.8558 0.1233; 0.4466 0.6169 0.8166; 0.3160 0.5918 0.5686; 0.4317 0.5926 0.3172; 0.3192 0.5913 0.0685; 0.3704 0.3675 0.8764; 0.3869 0.3540 0.6259; 0.3650 0.3582 0.3770; 0.3809 0.3540 0.1274; 0.4338 0.0911 0.8194; 0.3169 0.0846 0.5688; 0.4328 0.0895 0.3194; 0.3161 0.0873 0.0649; 0.1165 0.8962 0.8740; 0.1389 0.8889 0.6245; 0.1137 0.8935 0.3735; 0.1349 0.8892 0.1259; 0.1798 0.6556 0.8216; 0.0611 0.6595 0.5687; 0.1792 0.6573 0.3189; 0.0632 0.6588 0.0674; 0.1084 0.3880 0.8770; 0.1343 0.3934 0.6242; 0.1160 0.3923 0.3750; 0.1327 0.3977 0.1249; 0.1882 0.1634 0.8171; 0.0684 0.1582 0.5719; 0.1844 0.1589 0.3213; 0.0711 0.1597 0.0718"}}, "notes_on_the_results": {"doubts": ["In r²SCAN, PBEsol and HSE06 the tetragonal cell has distorted with the cell's own period, and only 69 to 77% of the Hf and Zr that could have eight bonds keep them. That can halve its permittivity."]}, "run_times": ["one phase's search with PET-MAD, and its r²SCAN+rVV10 relaxations in our DFT code, 6 runs (96 atoms): 125 to 262 s each on 8 vCPUs (AMD EPYC, Intel Xeon).", "r²SCAN+rVV10 relaxations and responses to fields and strains, for 3 phases, in our DFT code (96 atoms): 2,656 s on 16 vCPUs (AMD EPYC).", "the phases relaxed again in r²SCAN, in our DFT code, with steps from PET-MAD (96 atoms): 350 s on 8 vCPUs (Intel Xeon).", "r²SCAN relaxations and responses to fields and strains, for 3 phases, in our DFT code (96 atoms): 3,301 s on 16 vCPUs (Intel Xeon Platinum 8124M).", "the phases relaxed again in PBEsol, in our DFT code, with steps from PET-MAD (96 atoms): 260 s on 8 vCPUs (Intel Xeon).", "PBEsol relaxations and responses to fields and strains, for 3 phases, in our DFT code (96 atoms): 1,052 s on 16 vCPUs (AMD EPYC).", "the phases relaxed again in LDA, in our DFT code, with steps from PET-MAD (96 atoms): 280 s on 8 vCPUs (Intel Xeon).", "LDA relaxations and responses to fields and strains, for 3 phases, in our DFT code (96 atoms): 775 s on 16 vCPUs (AMD EPYC).", "HSE06 relaxations and responses to fields and strains, for 3 phases, in our DFT code (96 atoms): 374 s on one H100."]}